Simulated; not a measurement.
{"film": "amorphous Ga–Zn oxide (Ga:Zn = 1:2)", "defect": "one H in an oxygen vacancy", "method": "Plane-wave PAW DFT in VASP 6.6.1, with the potentials In_d, Ga_d_GW, Zn, O and H, at 450 eV, in a periodic amorphous cell of about 72 metal atoms, made self-consistent at the one k-point (¼, ¼, ¼). Each run begins with a rough one in PBEsol, which in a charged cell gives a BRMIX warning, as it starts from neutral atoms. Every run is a single point at a structure that r²SCAN relaxed in our DFT code, in a cell that a learned potential had quenched. A defect's structure is a minimum from a search about one site. It needn't be the lowest there, nor its charge the stable one. The cell has one defect for about 100 O, and a uniform background cancels any charge. Its O are matched to the perfect film's by the least movement, which also names any vacant site, and a distance from the defect is from the nearest of that site and its H. r²SCAN and LAK are meta-GGAs, and HSE06 is a screened hybrid. A shift is a core electron's binding energy, as XPS sees it, less its element's mean in the perfect cell. An initial-state shift has no hole, and is that of the depth of r²SCAN's 1s level, for the metals too. A shift with the hole comes from the cost in total energy of taking an electron from one atom's O 1s, In 3d, Ga 2p or Zn 2p shell and out of the cell, while the valence electrons relax, without spin, and the atoms and the other core electrons are held. That cost less the 1s level's depth is set against its mean over eight O, or two atoms of that metal, drawn at random from the perfect cell, and the difference is added to the initial-state shift. A defect's cell is aligned with the perfect one on the levels of the half of the atoms that lie furthest from the defect. The atoms described are any hydroxyl's O, the nearest metal to any H on metal and, where electrons are trapped, the nearby metal or pair of metals whose spheres gain most s electrons in r²SCAN. Beside an H, those must also match the metals that hold the electrons in our DFT code. If that leaves no O or no metal, the most changed one is added, which is that within 4 Å whose 1s level the defect moves most, up or down. In, Ga and Zn count as bonded to O within 2.65, 2.35 and 2.5 Å, and to H within 2.45, 2.2 and 2.25, and H to O within 1.3.", "film's_making": "The film is modelled by 7 cubic, periodic and stoichiometric cells of 156 atoms, with no surface and no hydrogen of their own. A learned potential cooled each from a melt, at 30 K/ps from 1,900 to 700 K, at no pressure. Most compositions were cooled more slowly, but those like this one then tend to crystallise. 1 more of this film's cells was dropped for beginning to crystallise. r²SCAN relaxed the cells to zero pressure, though a cube keeps a shear stress of about 1 GPa, and aged them: it put a vacancy (neutral, and +2) or a proton at each O, or a hydride beside each metal atom, relaxed, undid that and relaxed again, and kept any form that was over 0.04 eV lower with no O–O or metal–metal bond. A wider search can still find lower ones. A sputtered or ALD film isn't made so, and its structure may differ.", "known_errors": "An initial-state shift can have the wrong sign beside a defect: in our first 450 or so defects, r²SCAN's hole added 0.4 to 1.0 eV at a hydroxyl, and took 0.3 to 1.0 eV from a metal with trapped electrons, 0.2 ± 0.1 from a hydride's metal and 0.1 ± 0.2 from an O beside a vacancy. Beside a charged defect that was alone, with no free carriers, the shifts would be roughly 0.2 eV higher for each positive charge and lower for each negative one, which can be 100% of them, and that isn't added. The few drawn atoms leave the zero of the shifts with a hole unsure by about 0.04 eV, or 8% of a shift of 0.5 eV. In five defects' cells, a cutoff of 600 eV or four k-points moved r²SCAN's shifts by at most 0.01 eV, or 2% of their mean size. Between gases, such shifts were within about 5% of those of PySCF with all electrons, though each metal had only two or three gases. No larger cell was tried, and no second code has repeated a film.", "lab_check": "Against hydroxyls' measured O 1s shifts in eight crystalline hydroxides and oxyhydroxides, r²SCAN's were 14% (0.16 eV) off on average, mostly too small, which passes our bar of 25%. LAK's and HSE06's were 12% off. In amorphous InGaZnO₄, ZnGa₂O₄ and ZnAl₂O₄, seven separations of O 1s from a metal's line, less the same in that metal's own oxide, were 92% (0.23 eV) off in r²SCAN, which misses that bar, though the sources themselves scatter by 0.1 to 0.3 eV. The shifts of metal–metal bonds in GaSe and InSe had the right sign and were 33% too small, but are too few for a test. No shift at a vacancy or a hydride was checked.", "series": "XPS shifts: single H atoms in oxygen vacancies in amorphous Ga–Zn oxide (Ga:Zn = 1:2)", "cell": {"name": "cell 3, site 96", "atoms_with_no_defect": "Ga24 Zn48 O84", "side_Å": 12.61, "film's_density_g/cm³": 5.14}, "charge": "+1", "hydrogen_is": "H on metal", "metals_about_the_vacant_site_in_the_perfect_film": "GaZn3", "atoms_within_4_Å_of_the_defect_or_described_below,_by_their_numbers_in_this_cell,_xyz_in_Å": "the vacant site: -0.96 0.46 0.06; H 155: 0.00 0.00 0.00; Zn 37: -0.88 -0.85 1.16; Zn 27: 1.19 -0.45 -1.15; Zn 35: -3.21 0.52 -0.24; Zn 56: -1.15 2.77 0.91; O 97: -2.93 -1.09 0.84; O 122: -2.81 2.41 0.22; O 78: -2.78 0.47 -2.12; O 126: -0.71 -2.74 0.78; O 132: 2.44 1.08 -1.23; O 89: 0.15 -0.76 -2.84; O 115: -0.72 -0.18 2.93; O 81: 0.66 3.10 0.38; O 120: 2.18 -2.19 -0.90; Zn 46: 2.36 2.19 0.43; Ga 8: -1.77 -0.84 -2.81; Zn 33: 0.68 -3.25 -0.37; O 136: -1.72 -2.38 -1.84; O 151: 2.94 1.26 2.00; O 105: -0.64 3.12 2.77; Zn 55: -2.46 -3.08 -0.24; Zn 60: -0.13 1.36 3.77", "about_this_form": ["The film doesn't go back once this defect is undone, so its changes include a lasting rearrangement."], "atoms": [{"line": "O 1s of atom 89", "is": "the most changed O within 4 Å", "neighbours_(and_how_many_O_each_metal_has)": "Ga at 1.91 Å (4 O), Zn at 2.01 Å (3 O), Zn at 2.01 Å (4 O), Zn at 2.01 Å (4 O)", "from_the_defect_Å": 2.94, "in_the_perfect_film": "Ga at 1.81 Å (4 O), Zn at 1.93 Å (4 O), Zn at 2.02 Å (5 O), Zn at 2.10 Å (5 O)", "moved_from_there_Å": 1.4, "initial-state_shift_in_r²SCAN_eV": 0.41, "of_which_the_change_from_the_perfect_film_eV": 1.07, "shift_with_the_hole_eV": {"r²SCAN": 0.19, "LAK": 0.18, "HSE06": 0.19}}, {"line": "Zn 2p of atom 37", "is": "the nearest metal to an H on metal", "neighbours": "O at 1.90, 1.94 and 2.09 Å; H at 1.68 Å; nearest metal Zn at 3.04 Å", "from_the_defect_Å": 1.68, "in_the_perfect_film": "O at 1.87, 1.92, 1.95 and 2.09 Å; nearest metal Zn at 2.95 Å", "moved_from_there_Å": 0.53, "initial-state_shift_in_r²SCAN_eV": 0.3, "of_which_the_change_from_the_perfect_film_eV": 0.81, "shift_with_the_hole_eV": {"r²SCAN": -0.03, "LAK": -0.04, "HSE06": -0.04}}], "other_atoms_within_4_Å": {"columns": "the atom (and its neighbours), its distance from the defect in Å, its initial-state shift in r²SCAN, and the change in that from the perfect film, in eV", "rows": ["Zn 27 (3 O and 1 H, was 5 O) 1.72 0.65 0.62", "Zn 35 (4 O, was 5 O) 2.27 -0.10 0.06", "Zn 56 (3 O, was 4 O) 2.47 0.62 0.74", "O 97 (GaZn3) 2.62 -0.02 0.28", "O 122 (Zn4) 2.70 -0.21 0.14", "O 78 (GaZn2) 2.84 -0.08 0.18", "O 126 (Zn4) 2.94 -0.40 0.20", "O 132 (GaZn3) 2.94 0.37 0.73", "O 115 (Zn3) 2.95 -0.40 0.09", "O 81 (GaZn3) 3.11 0.06 0.01", "O 120 (Zn4) 3.22 0.27 0.33", "Zn 46 (4 O) 3.25 -0.15 0.28", "Ga 8 (4 O) 3.25 -0.05 0.12", "Zn 33 (3 O, was 4 O) 3.34 0.25 0.79", "O 136 (Ga2Zn, was GaZn3) 3.47 -0.58 -0.62", "O 151 (GaZn2) 3.77 -0.05 0.35", "O 105 (GaZn3) 3.81 0.54 0.27", "Zn 55 (5 O) 3.85 -0.24 -0.33", "Zn 60 (4 O) 3.90 0.20 0.18"]}, "initial-state_shifts_in_r²SCAN_of_the_cell's_83_O": {"mean_change_from_the_perfect_film_of_the_12_within_4_Å_eV": 0.25, "greatest_eV": {"here": 0.85, "at_the_same_sites_in_the_perfect_film": 0.91}, "number_over_+0.8_eV": {"here": 4, "at_the_same_sites_in_the_perfect_film": 3}}, "rough_addition_to_the_shifts_beside_the_defect_if_it_were_alone,_with_no_background_or_free_carriers,_as_a_point_charge_in_the_film's_calculated_static_permittivity_eV": 0.25, "mean_seconds_for_one_hole_on_16_vCPUs,_with_the_last_two_starting_from_r²SCAN's_orbitals": {"the start in PBEsol": 271, "r²SCAN": 351, "LAK": 337, "HSE06": 2364}, "run_times": ["r²SCAN ground state, with core levels and field gradients, in VASP, 2 runs (156 atoms): 485 to 785 s each on 16 vCPUs (AMD EPYC).", "single points with a core hole in r²SCAN, then LAK, then HSE06, in VASP, 2 runs (156 atoms): 2,636 to 4,011 s each on 16 vCPUs (AMD EPYC, Intel Xeon).", "LAK ground state, with core levels and field gradients, in VASP (156 atoms): 552 s on 16 vCPUs (AMD EPYC).", "HSE06 ground state, with core levels and field gradients, in VASP (156 atoms): 2,721 s on 16 vCPUs (AMD EPYC)."]}